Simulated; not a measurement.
{"formula": "C5H7BClNO2", "space_group": "Pc", "property": "Bader charges", "method": {"name": "r²SCAN+rVV10, with Bader's analysis of the density", "program": "our DFT code", "known_error": "In our tests on over 100 crystals, our DFT code's and VASP's mean charges of an element differed by 0.01 e in the median, and by about 0.3 e at most, in perchlorates, where our DFT code's match a calculation with all the electrons."}, "notes": ["Sites are numbered by element in the order of the structure's list, and are given only where an element's atoms differ by 0.05 e or more.", "A Bader charge is not an oxidation state: in a salt it's usually smaller, and in an alloy it also counts how the atoms share the space.", "Our own script averages the atoms' charges, and gives any maximum of the density on a bond between two like atoms of a non-metal or metalloid to those atoms.", "The remaining notes are on the crystal's structure and ground state.", "In a crystal of molecules, the gap in r²SCAN+rVV10 was typically 35 to 45% narrower than by G₀W₀ in our tests."], "structure": {"cell": {"a": 6.199, "b": 5.184, "c": 10.989, "beta": 106.03}, "sites": [["C", "2a", 0, 0.0094, 0], ["C", "2a", 0.0187, 0.1424, 0.398], ["C", "2a", 0.6798, 0.2485, 0.5074], ["C", "2a", 0.8254, 0.0481, 0.5536], ["C", "2a", 0.8687, 0.3401, 0.3541], ["H", "2a", 0.1476, 0.1089, 0.3502], ["H", "2a", 0.2227, 0.531, 0.175], ["H", "2a", 0.3514, 0.2144, 0.9307], ["H", "2a", 0.5434, 0.3038, 0.5456], ["H", "2a", 0.597, 0.5377, 0.372], ["H", "2a", 0.8003, 0.0634, 0.1317], ["H", "2a", 0.8734, 0.4626, 0.2751], ["B", "2a", 0.1659, 0.2414, 0.0539], ["O", "2a", 0.1183, 0.3863, 0.146], ["O", "2a", 0.3387, 0.3069, 0.006], ["N", "2a", 0.7062, 0.3878, 0.4099], ["Cl", "2a", 0.4365, 0.1615, 0.7559]], "relaxed_in": "r²SCAN+rVV10", "starting_structure": "a measured one from the Crystallography Open Database"}, "values": {"mean_charges_e": {"C": 0.08, "H": 0.32, "B": 2.31, "O": -1.44, "N": -1.36, "Cl": -0.75}, "charges_of_unlike_sites_e": {"C1": -0.56, "C2": 0.0, "C3": 0.48, "C4": 0.02, "C5": 0.48, "H1": 0.12, "H2": 0.61, "H3": 0.61, "H4": 0.17, "H5": 0.51, "H6": 0.11, "H7": 0.15}, "mean_basin_volumes_Å3": {"C": 10.9, "H": 4.2, "B": 1.9, "O": 18.3, "N": 13.5, "Cl": 32.8}}, "ground_state": {"method": "r²SCAN+rVV10", "program": "our DFT code", "energy_above_hull_meV_per_atom": 205, "magnetic_order": "none"}, "notes_on_the_results": {"notes": ["The remaining notes are on the crystal's structure and ground state.", "Its volume ends 6% smaller than in the measured structure from which it began. The calculation leaves out thermal and zero-point expansion."]}, "run_times": {"this_property": ["Our DFT code, r²SCAN+rVV10 single point with Bader charges (34 atoms, 120 k-points): 30 s on 16 vCPUs (Intel Xeon)."]}}